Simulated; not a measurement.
{"material": "MoSSe on MoS₂", "family": "stacked monolayers of transition-metal dichalcogenides", "design": {"first": "MoS2", "second": "MoSSe"}, "what": "The band offsets of one monolayer on another. The barrier for an electron is the second sheet's conduction edge less the first's, and for a hole the first's valence edge less the second's. Where a sheet's two faces are of different elements, the one named last faces the other sheet. A polar sheet's free structure may be given either way up. No sheet's stability was tested. Structures are Cartesian, in Å.", "method": "Each free sheet is relaxed in r²SCAN+rVV10 within its structure type, after a rough relaxation in PBEsol. Its band edges against the vacuum are HSE06's, with r²SCAN's shift by spin–orbit coupling. A slightly strained common cell, relaxed in r²SCAN+rVV10, adds the dipole that joining makes. It stands for a twisted or incommensurate stack, on which the spacing and binding depend. The sheets' mixing of states and screening of each other are left out, as are excitons, and an alloy is one ordered cell. All is in VASP, without spin polarisation.", "check_against_measurements": {"summary": "Five measured barriers for electrons, all between dichalcogenides of Mo, W or Pt, were missed by 0.07 eV on average, and the difference between two that share a sheet by 0.13 eV, against 0.29 for predicting no change. Three are differences of excitons' energies that neglect their binding, so are probably too small (Baranowski 2017, Catanzaro 2023, Zhao 2024), one is converted from a valence offset (Li 2021, with Goryca 2019's gaps), and the only one from tunnelling spectra was missed by 0.26 eV (Zhang 2025). No polar sheet, no sheet of Zr, Hf or Pd, and no gap or binding energy was checked.", "properties": {"barrier for electrons": {"bar": "missed, with only five measured junctions and four independent changes, where it asks for six of each (their error in a change was 0.13 eV, against 0.29 for predicting none)", "least_change_taken_as_resolved": "0.3 eV"}}, "failed": {"barrier for holes": "an error in a change of 1.12 eV, against a bar of 0.35 and 1.07 for predicting no change, mostly through three doubtful measurements among nine"}}, "first": {"name": "MoS2", "formula": "MoS2", "structure_type": "trigonal prisms, like MoS₂", "edges_against_the_facing_vacuum_eV": {"r2SCAN": {"valence": -6.111, "conduction": -4.344}, "HSE06": {"valence": -6.361, "conduction": -4.207}, "HSE06_with_spin_orbit_shift": {"valence": -6.286, "conduction": -4.212}}, "edges_in_this_cell's_zone": ["K", "K"], "gap_eV": 2.074, "least_direct_gap_eV": 2.074, "vacuum_rise_from_far_to_facing_side_eV": 0.0, "before_relaxing": {"symbols": ["S", "Mo", "S"], "cell": [[3.1571, 0.0, 0.0], [-1.57855, 2.734129, 0.0], [0.0, 0.0, 17.153204]], "positions": [[-0.0, 1.822753, 7.0], [0.0, 0.0, 8.576602], [-0.0, 1.822753, 10.153204]]}, "relaxed": {"symbols": ["S", "Mo", "S"], "cell": [[3.174149, 0.0, 0.0], [-1.587075, 2.748894, 0.0], [0.0, 0.0, 17.111484]], "positions": [[-0.0, 1.832596, 7.0], [-0.0, 0.0, 8.555742], [-0.0, 1.832596, 10.111484]]}}, "second": {"name": "MoSSe", "formula": "MoSeS", "structure_type": "trigonal prisms, like MoS₂", "edges_against_the_facing_vacuum_eV": {"r2SCAN": {"valence": -5.475, "conduction": -3.816}, "HSE06": {"valence": -5.696, "conduction": -3.662}, "HSE06_with_spin_orbit_shift": {"valence": -5.606, "conduction": -3.668}}, "edges_in_this_cell's_zone": ["K", "K"], "gap_eV": 1.938, "least_direct_gap_eV": 1.938, "vacuum_rise_from_far_to_facing_side_eV": -0.748, "before_relaxing": {"symbols": ["S", "Mo", "Se"], "cell": [[3.1571, 0.0, 0.0], [-1.57855, 2.734129, 0.0], [0.0, 0.0, 17.374148]], "positions": [[-0.0, 1.822753, 7.0], [0.0, 0.0, 8.576602], [-0.0, 1.822753, 10.374148]]}, "relaxed": {"symbols": ["S", "Mo", "Se"], "cell": [[3.239897, 0.0, 0.0], [-1.619949, 2.805833, 0.0], [0.0, 0.0, 17.215508]], "positions": [[-0.0, 1.870555, 7.0], [-0.0, 0.0, 8.522285], [-0.0, 1.870555, 10.215508]]}}, "alignment": "type II, with electrons in MoS₂ and holes in MoSSe, 1.46 eV apart", "barriers_from_first_into_second_eV": {"electron": 0.481, "hole": -0.617}, "stack": {"principal_strains": [[0.0104, 0.0104], [-0.0101, -0.0101]], "spacing_A": 3.489, "rigid_binding_meV_per_A2": 17.75, "rise_of_second_sheet_by_the_dipole_eV": -0.063, "before_relaxing": {"symbols": ["S", "Mo", "S", "S", "Mo", "S", "S", "Mo", "S", "S", "Mo", "S", "S", "Mo", "S", "S", "Mo", "S", "S", "Mo", "S", "S", "Mo", "Se", "S", "Mo", "Se", "S", "Mo", "Se", "S", "Mo", "Se", "S", "Mo", "Se", "S", "Mo", "Se", "S", "Mo", "Se"], "cell": [[8.485431, 0.0, 0.0], [-4.242715, 7.348599, 0.0], [0.0, 0.0, 23.665992]], "positions": [[3.636613, 0.699867, 7.0], [5.45492, 1.0498, 8.555742], [3.636613, 0.699867, 10.111484], [3.030511, 3.849267, 7.0], [4.848818, 4.1992, 8.555742], [3.030511, 3.849267, 10.111484], [0.606102, 1.749667, 7.0], [2.424409, 2.0996, 8.555742], [0.606102, 1.749667, 10.111484], [2.424409, 6.998666, 7.0], [0.0, 0.0, 8.555742], [2.424409, 6.998666, 10.111484], [0.0, 4.899067, 7.0], [1.818307, 5.248999, 8.555742], [0.0, 4.899067, 10.111484], [6.061022, 2.799467, 7.0], [-0.606102, 3.1494, 8.555742], [6.061022, 2.799467, 10.111484], [-3.030511, 5.948866, 7.0], [-1.212204, 6.298799, 8.555742], [-3.030511, 5.948866, 10.111484], [5.158818, 0.869867, 16.665992], [6.371022, 2.2696, 15.143707], [5.158818, 0.869867, 13.450484], [2.734409, 2.969467, 16.665992], [3.946614, 4.3692, 15.143707], [2.734409, 2.969467, 13.450484], [-2.114408, 7.168666, 16.665992], [3.340511, 1.2198, 15.143707], [-2.114408, 7.168666, 13.450484], [0.31, 5.069067, 16.665992], [1.522205, 6.468799, 15.143707], [0.31, 5.069067, 13.450484], [-0.296102, 1.919667, 16.665992], [0.916102, 3.3194, 15.143707], [-0.296102, 1.919667, 13.450484], [3.340511, 6.118867, 16.665992], [0.31, 0.17, 15.143707], [3.340511, 6.118867, 13.450484], [5.76492, 4.019267, 16.665992], [-1.508306, 5.418999, 15.143707], [5.76492, 4.019267, 13.450484]]}, "relaxed": {"symbols": ["S", "Mo", "S", "S", "Mo", "S", "S", "Mo", "S", "S", "Mo", "S", "S", "Mo", "S", "S", "Mo", "S", "S", "Mo", "S", "S", "Mo", "Se", "S", "Mo", "Se", "S", "Mo", "Se", "S", "Mo", "Se", "S", "Mo", "Se", "S", "Mo", "Se", "S", "Mo", "Se"], "cell": [[8.485431, 0.0, 0.0], [-4.242715, 7.348599, 0.0], [0.0, 0.0, 23.819621]], "positions": [[3.636873, 0.700487, 7.000538], [5.45463, 1.049657, 8.545516], [3.636432, 0.701936, 10.094259], [3.030944, 3.848824, 7.000296], [4.849523, 4.199252, 8.546104], [3.032692, 3.851466, 10.09067], [0.60576, 1.748977, 7.000275], [2.425054, 2.100077, 8.545679], [0.609706, 1.748624, 10.090412], [2.425329, 6.998523, 7.000449], [2.8e-05, -0.000248, 8.546958], [2.422959, 7.001098, 10.093058], [5.9e-05, 4.899109, 7.0], [1.818587, 5.249516, 8.545646], [-0.002082, 4.897978, 10.085648], [6.060533, 2.799596, 7.000475], [-0.606142, 3.148358, 8.545445], [6.060437, 2.795944, 10.093377], [-3.030817, 5.949642, 7.000521], [-1.212992, 6.299458, 8.546084], [-3.031911, 5.948047, 10.093951], [5.158627, 0.870354, 16.819232], [6.370241, 2.270347, 15.28663], [5.159911, 0.87076, 13.578014], [2.734454, 2.968004, 16.81939], [3.946454, 4.36874, 15.286202], [2.733753, 2.965688, 13.581587], [-2.11442, 7.169019, 16.819318], [3.340981, 1.218945, 15.286389], [-2.113425, 7.169798, 13.578851], [0.309134, 5.068768, 16.819621], [1.523198, 6.469477, 15.286877], [0.311704, 5.070177, 13.586111], [-0.296175, 1.919489, 16.819481], [0.916008, 3.318793, 15.287184], [-0.299947, 1.920648, 13.581985], [3.341225, 6.119059, 16.819386], [0.310119, 0.169914, 15.285446], [3.341036, 6.116915, 13.579428], [5.765057, 4.019598, 16.81929], [-1.508814, 5.419736, 15.286532], [5.764158, 4.020517, 13.579486]]}}, "run_times": ["r²SCAN+rVV10 relaxation of a free sheet in VASP, on 10×10 k-points, 2 runs (3 atoms): 214 to 259 s each on 16 vCPUs (AMD EPYC).", "r²SCAN and HSE06 bands of a free sheet in VASP, on 18×18 k-points, 2 runs (3 atoms): 207 to 279 s each on 16 vCPUs (AMD EPYC, Intel Xeon).", "r²SCAN bands of a free sheet with spin–orbit coupling in VASP, on 36×36 k-points, 2 runs (3 atoms): 238 to 435 s each on 16 vCPUs (AMD EPYC, Intel Xeon).", "r²SCAN+rVV10 search for the stack's spacing in VASP, on 3×3 k-points (42 atoms): 1,452 s on 16 vCPUs (AMD EPYC).", "r²SCAN+rVV10 relaxation of the stack in VASP, on 3×3 k-points (42 atoms): 1,747 s on 16 vCPUs (AMD EPYC).", "r²SCAN+rVV10 energy and dipole of the stack in VASP, on 3×3 k-points (42 atoms): 529 s on 16 vCPUs (AMD EPYC).", "r²SCAN+rVV10 energy and dipole of the stack's lower sheet in VASP, on 3×3 k-points (21 atoms): 395 s on 16 vCPUs (AMD EPYC).", "r²SCAN+rVV10 energy and dipole of the stack's upper sheet in VASP, on 3×3 k-points (21 atoms): 490 s on 16 vCPUs (AMD EPYC)."]}